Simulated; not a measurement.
{"formula": "CaMg2Al9", "space_group": "R-3m", "property": "plasma frequency and Fermi velocity", "method": {"name": "r²SCAN", "program": "The DFT code and BoltzTraP2 26.3.1", "known_error": "In our tests on 28 metals, its plasma frequencies missed the measured ones by 13% in the median and were mostly too high, most of all in the magnets Fe and FeSn, at 1.7 and 2.6 times the measured."}, "notes": ["BoltzTraP2 interpolated the bands from 1794 irreducible k-points. The sums over the Fermi surface are at 300 K, without spin–orbit coupling. The plasma frequency is Drude's, unscreened. All electrons are taken to have one mean free path λ, which isn't calculated. Correlations that make electrons heavier are left out."], "values": {"plasma_frequency_eV": 6.11, "rms_fermi_velocity_1e5_m_per_s": 8.09, "resistivity_times_mean_free_path_1e-16_ohm_m2": 11.5, "lowest_plasma_frequency_eV": 5.87, "highest_plasma_frequency_eV": 6.55, "resistivity_times_mean_free_path_along_best_axis_1e-16_ohm_m2": 10.2, "resistivity_times_mean_free_path_along_worst_axis_1e-16_ohm_m2": 12.3}, "structure": {"cell": {"a": 5.476, "c": 26.315}, "sites": [["Ca", "3a", 0, 0, 0], ["Mg", "6c", 0, 0, 0.1449], ["Al", "3b", 0, 0, 0.5], ["Al", "6c", 0, 0, 0.3347], ["Al", "18h", 0.1643, 0.8357, 0.2487]], "relaxed_in": "r²SCAN", "starting_structure": "a calculated one from the Alexandria database"}, "ground_state": {"method": "r²SCAN", "program": "dft", "energy_above_hull_meV_per_atom": 29, "magnetic_order": "none"}, "notes_on_the_results": {"notes": ["The plasma frequency is 5.87 eV in the ab plane and 6.55 along c, with a root mean square of 6.11. On their own k-mesh, these sums have 0.41 states per eV and atom at the Fermi level.", "The resistivity times λ is 12.3 × 10⁻¹⁶ Ω m² in the ab plane and 10.2 along c, with a harmonic mean of 11.5."]}, "run_times": {"this_property": ["r²SCAN single point with band energies (12 atoms, 196 k-points, bands at 48 k-points): 7 s on 4 vCPUs (AMD EPYC).", "r²SCAN single point with band energies, 8 runs (12 atoms, 196 k-points): from 6 s (bands at 320 k-points) to 21 s (bands at 1,794 k-points) on 16 vCPUs (AMD EPYC), summing to 93 s.", "BoltzTraP2, band interpolation and Boltzmann transport, 5 runs (12 atoms, 9 bands): from 9 s (48 irreducible k-points) to 32 s (1,794 irreducible k-points) on 4 vCPUs (AMD EPYC), summing to 89 s.", "Together these used 31 vCPU-minutes."]}}